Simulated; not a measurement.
{"formula": "NbPdCu4", "space_group": "F-43m", "property": "relaxed structure and formation energy", "method": {"name": "r²SCAN", "program": "dft", "known_error": "On alloys and other crystals with few anions or none in our tests, it missed measured formation enthalpies by 0.05 eV per atom and volumes by 1.5% on average. Its competing phases and elements may have used any of our builds. Put on one zero, their energies agreed within 0.13 meV per atom in nine of ten, but about one magnetic run in fifty ended in another state."}, "notes": ["A learned potential took the relaxation's first steps, and DFT finished it. No distortion of lower symmetry was looked for, except any that an order of spins or orbitals brings, so the crystal may be unstable against one.", "The hull is built from a list of measured and predicted phases of these elements, in the same method. Most of those were relaxed by a learned potential and then loosely by DFT, which in a few left the potential's cell as it was.", "In our tests the cohesive energies of 22 transition metals missed by 0.4 eV per atom on average, and a compound carries its elements' errors in proportion.", "The states at the Fermi level are averaged over about 0.1 eV.", "The formation energy is relative to bcc Nb, fcc Pd (ferromagnetic in r²SCAN, unlike the real metal; the moments lower that metal by about 10 meV per Pd atom) and fcc Cu.", "Our list of phases has no other structure of this formula, so none was compared."], "structure": {"cell": {"a": 6.764}, "sites": [["Nb", "4a", 0, 0, 0], ["Pd", "4c", 0.25, 0.25, 0.25], ["Cu", "16e", 0.6247, 0.6247, 0.6247]], "relaxed_in": "r²SCAN", "before_relaxation": {"source": "a calculated one from the Alexandria database", "space_group": "F-43m", "cell": {"a": 6.842}, "sites": [["Nb", "4a", 0, 0, 0], ["Pd", "4c", 0.25, 0.25, 0.25], ["Cu", "16e", 0.6248, 0.6248, 0.6248]]}}, "values": {"formation_energy_eV_per_atom": -0.098, "energy_above_hull_meV_per_atom": 16, "cohesive_energy_eV_per_atom": 4.45, "band_gap_eV": 0.0, "states_at_fermi_level_per_eV_per_atom": 0.73, "unenhanced_sommerfeld_coefficient_mJ_per_K2_per_mol_of_atoms": 1.73, "density_g_per_cm3": 9.73, "volume_Å3_per_atom": 12.89, "magnetic_order": "none", "dimensions_of_bonding": 3, "is_polar": false, "nearest_neighbours_Å": {"Cu–Cu": 2.39, "Nb–Cu": 2.8, "Pd–Cu": 2.8}, "neighbours": {"Nb": "12 Cu at 2.80 Å and 4 Pd at 2.93 Å", "Pd": "12 Cu at 2.80 Å and 4 Nb at 2.93 Å", "Cu": "6 Cu (3 at 2.39 and 3 at 2.40 Å), 3 Pd at 2.80 Å and 3 Nb at 2.80 Å [icosahedron]"}, "lowest_mixture_of_other_formulas": [{"formula": "Cu", "share_of_atoms": 0.5}, {"formula": "NbCu2", "space_group": "P6/mmm", "share_of_atoms": 0.25, "formation_energy_eV_per_atom": -0.02, "structure_is_by_analogy": true}, {"formula": "NbPd2", "space_group": "Immm", "share_of_atoms": 0.25, "formation_energy_eV_per_atom": -0.436, "structure_is_from": "the Materials Project"}], "energy_above_that_mixture_meV_per_atom": 16}, "notes_on_the_results": {"notes": ["The relaxed crystal is itself among the listed phases, one from Alexandria.", "No lower state came from starting with parallel or opposed spins."]}, "run_times": {"relaxation_and_ground_state": ["The learned potential PET-MAD, first guess at the structure, which DFT may not use (6 atoms): 9 s on 4 vCPUs (Intel Xeon).", "r²SCAN single point, 9 runs: from 5 s (6 atoms, 432 k-points, light settings) to 26 s (12 atoms, 256 k-points, spin-polarised, light settings) on 4 vCPUs (AMD EPYC), summing to 99 s.", "r²SCAN relaxation (6 atoms, 8×8×8 k-mesh, 4 steps): 11 s on 4 vCPUs (AMD EPYC).", "r²SCAN single point with band energies (6 atoms, 8×8×8 k-mesh, bands at 108 k-points): 13 s on 4 vCPUs (AMD EPYC).", "Together these used 8.8 vCPU-minutes."]}}